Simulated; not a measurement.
{"formula": "Gd3VO7", "space_group": "C222_1", "property": "Mössbauer parameters", "of": {"nucleus": "155Gd"}, "method": {"name": "r²SCAN", "program": "dft", "known_error": "In our tests its isomer shifts missed 17 measured ones by 0.02 mm/s on average, of a range of 0.7."}, "notes": ["The parameters are for atoms at rest. Velocities are for the γ ray of 86.5 keV. The coupling is eQVzz, for the ground level's tabulated quadrupole moment Q of +1270 mb (Stone, IAEA, INDC(NDS)-0833, 2021). A site's number counts its element's sites in the structure's order.", "The isomer shift is against a source in SmPd₃, from the density at the nucleus by a straight line that is fitted to the measured shifts of 17 sites. Thirteen of those sites are in closely related silicides, and none is in an oxide. In our tests on three metals, Vzz was 0.4 to 1.6 times the measured one.", "Spin–orbit coupling is left out, which can move the gradients at and beside Gd. In our tests it moved some heavy elements' by next to nothing, and Bi's in Bi₂Se₃ by over half.", "The gradients are those of the magnetic state, whose order, uneven filling of the orbitals or slight distortion can give a site a gradient or an asymmetry that the structure's symmetry forbids.", "Where the asymmetry is near 1, the signs and Vzz's axis say little.", "The remaining notes are on the crystal's structure and ground state.", "The gap in r²SCAN is typically 20 to 30% too narrow, by our tests.", "r²SCAN can choose the wrong magnetic order, or give one to a crystal that really has none."], "caution": "The crystal's structure or ground state is in some doubt; see the notes after the results.", "values": {"sites": {"Gd1": {"isomer_shift_mm_per_s": 0.52, "quadrupole_coupling_mm_per_s": 9.95, "Vzz_1e21_V_per_m2": 22.6, "asymmetry": 0.55, "Vzz_axis": "along a"}, "Gd2": {"isomer_shift_mm_per_s": 0.51, "quadrupole_coupling_mm_per_s": 6.93, "Vzz_1e21_V_per_m2": 15.8, "asymmetry": 0.99}}, "mean_isomer_shift_mm_per_s": 0.51}, "structure": {"cell": {"a": 7.574, "b": 10.435, "c": 7.337}, "sites": [["Gd", "4a", 0.0502, 0, 0], ["Gd", "8c", 0.2306, 0.2726, 0.7631], ["V", "4a", 0.5086, 0, 0], ["O", "4b", 0, 0.1296, 0.25], ["O", "4b", 0, 0.556, 0.25], ["O", "4b", 0, 0.8604, 0.25], ["O", "8c", 0.1612, 0.3776, 0.0475], ["O", "8c", 0.1961, 0.3777, 0.4795]], "relaxed_in": "r²SCAN", "starting_structure": "a guess, made by putting other elements into another crystal's structure, and relaxing or resizing it with learned potentials"}, "ground_state": {"method": "r²SCAN", "program": "dft", "energy_above_hull_meV_per_atom": 75, "magnetic_order": "antiferromagnetic", "kind_of_order_is_decided_in_this_method": false}, "notes_on_the_results": {"notes": ["At Gd2 the asymmetry is so near 1 that the quadrupole coupling and Vzz have no sign.", "No hyperfine field is given, since in our tests at Eu and Gd its contact part was 3 to 8 times the whole measured field.", "The remaining notes are on the crystal's structure and ground state.", "Learned potentials relaxed some other structures of this formula and put them higher, and DFT didn't calculate them, so one may still be lower.", "The magnetic order is undecided, since the lowest states are too close to rank with confidence.", "The gap depends on the order: in r²SCAN and on the same k-points, another state, with a net moment of 7.0 μB per formula unit, has a gap that is 0.13 eV narrower."]}, "run_times": {"this_property": ["r²SCAN single point with electric field gradients (22 atoms, 128 k-points, spin-polarised): 84 s on 16 vCPUs (AMD EPYC)."]}}